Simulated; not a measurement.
{"formula": "Zr5InSb3", "space_group": "P6_3/mcm", "property": "electric field gradients and quadrupole couplings", "method": {"name": "r²SCAN", "program": "dft", "known_error": "In our tests on 74 crystals, 83 quadrupole couplings of various elements lay typically 10% from the measured ones, and within 25% four times in five, though small ones can be far off."}, "notes": ["The gradients are for atoms at rest. Vzz is the tensor's principal value of largest size. A coupling is the size of eQVzz/h, for the isotope's tabulated quadrupole moment Q (Stone, IAEA, INDC(NDS)-0833, 2021). A site's number counts its element's sites in the structure's order.", "Spin–orbit coupling is left out, which can move the gradients at and beside In and Sb. In our tests it moved some heavy elements' by next to nothing, and Bi's in Bi₂Se₃ by over half."], "caution": "Some of these results are doubtful; see the notes after them.", "values": {"sites": {"Zr1": {"Vzz_1e21_V_per_m2": -2.2, "asymmetry": 0.0, "isotope": "91Zr", "quadrupole_coupling_size_MHz": 9.36, "highest_NQR_line_MHz": 2.81}, "Zr2": {"Vzz_1e21_V_per_m2": -2.98, "asymmetry": 0.49, "isotope": "91Zr", "quadrupole_coupling_size_MHz": 12.7, "highest_NQR_line_MHz": 3.65}, "In": {"Vzz_1e21_V_per_m2": 5.93, "asymmetry": 0.0, "isotope": "115In", "quadrupole_coupling_size_MHz": 111, "highest_NQR_line_MHz": 18.4}, "Sb": {"Vzz_1e21_V_per_m2": 1.95, "asymmetry": 0.89, "Vzz_axis": "along c", "isotope": "121Sb", "quadrupole_coupling_size_MHz": 25.6, "highest_NQR_line_MHz": 6.9}}}, "structure": {"cell": {"a": 8.791, "c": 5.906}, "sites": [["Zr", "4d", "1/3", "2/3", 0], ["Zr", "6g", 0.2822, 0, 0.25], ["In", "2b", 0, 0, 0], ["Sb", "6g", 0.6156, 0, 0.25]], "relaxed_in": "r²SCAN", "starting_structure": "a guess, made by putting other elements into another crystal's structure, and relaxing or resizing it with learned potentials"}, "ground_state": {"method": "r²SCAN", "program": "dft", "energy_above_hull_meV_per_atom": 6, "magnetic_order": "none"}, "notes_on_the_results": {"notes": ["By Löwdin's projections, Sb's p orbital along the axis of Vzz holds 1.21 electrons, and the two across it 1.21 each on average. These counts move charge from anions to cations, so they compare only between sites with like neighbours, and to about 0.03 electron. In our tests an imbalance of under 0.2 electron followed the gradient poorly.", "At Zr1, Zr2 and In, a coarser mesh of k-points may change the gradient by up to a quarter, or by 0.04 × 10²¹ V/m² where it is small.", "Where the asymmetry is near 1, Vzz's sign and axis say little."]}, "run_times": {"this_property": ["r²SCAN single point with electric field gradients, 2 runs (18 atoms): 9 s (324 k-points) and 17 s (704 k-points) on 16 vCPUs (AMD EPYC).", "r²SCAN single point (18 atoms, 324 k-points): 18 s on 16 vCPUs (AMD EPYC).", "Together these used 12 vCPU-minutes."]}}